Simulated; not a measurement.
{"formula": "Ca3Au2Sn2", "space_group": "C2/m", "property": "optical response and colour of a metal", "method": {"name": "r²SCAN", "program": "dft", "known_error": "In our tests on 21 metals, its reflectance near 633 nm missed the measured one by 4 percentage points in the median, but by 19 to 28 in copper, TiN and AuAl₂, and in an earlier test by 38 in VN."}, "notes": ["The spectrum is that of independent particles, without local fields or spin–orbit coupling. The free electrons' damping isn't calculated, but taken as 0.1 eV. The transitions between bands are smeared by 0.1 eV, and their lifetimes, which would smooth peaks and dips, are left out.", "A reflectance is a flat surface's at normal incidence, and the colour is that of its mirror reflection in daylight. They and ε are means over polarisations. The film is free-standing and has that mean ε, and the sunlight is AM1.5G. The sphere is far smaller than the wavelength, and a value for a range is a mean over photon energy.", "r²SCAN puts the filled d bands of Au too high, so any transitions from them begin too low, in a true metal by some tenths of an eV.", "The lowest plasmon is taken as the first energy at which ε₁ rises through zero with an ε₂ under 2, or under 5 if that zero is sharp. The strongest peak of energy loss can lie far higher. Over 8 eV ε₁ often grazes zero, so the plasmon can be many eV wide, and another zero could have counted. Its energy hasn't been tested against measurement."], "structure": {"cell": {"a": 11.4, "b": 4.549, "c": 7.641, "beta": 107.49}, "sites": [["Ca", "2a", 0, 0, 0], ["Ca", "4i", 0.1716, 0, 0.6532], ["Au", "4i", 0.3203, 0, 0.0686], ["Sn", "4i", 0.4542, 0, 0.6575]], "relaxed_in": "r²SCAN", "starting_structure": "a calculated one from the Alexandria database"}, "values": {"unscreened_plasma_energy_of_free_electrons_eV": 3.36, "least_unscreened_plasma_energy_over_polarisations_eV": 2.2, "polarisation_of_plasmon_and_onset": "in the direction in which the crystal conducts best", "lowest_plasmon_eV": 11.65, "interband_onset_eV": null, "reflectance_percent": {"450 nm": 52, "550 nm": 51, "633 nm": 47, "650 nm": 47}, "permittivity_at_633_nm": {"ε1": 5.5, "ε2": 19}, "interband_ε2": {"0.5 eV": 23, "0.75 eV": 22, "1 eV": 17, "1.25 eV": 14, "1.5 eV": 14, "2 eV": 19, "3 eV": 6.9, "5 eV": 6.2}, "colour_CIELAB": {"L*": 77, "a*": -6, "b*": -1, "C*": 6}, "sunlight_absorbed_by_an_opaque_piece_percent": 49, "daylight_through_a_10_nm_film_percent": 24, "width_of_hyperbolic_range_eV": 0.17, "absorption_of_a_small_sphere_in_water_um2_per_um3": {"400 to 700 nm": 20, "700 to 1350 nm": 8.2}, "mean_interband_ε2_from_800_to_2500_nm": 18}, "ground_state": {"method": "r²SCAN", "program": "dft", "energy_above_hull_meV_per_atom": 40, "magnetic_order": "none"}, "notes_on_the_results": {"notes": ["The free electrons' plasma energy is 3.36 eV (4.7 along b, 2.7 at 37° from c and 2.2 at 20° from a). The plasmon is given for light polarised in the direction in which the crystal conducts best. That polarisation's ε₁ first rises through zero at 1.50 eV, but with an ε₂ of 7.5 that is too damped to count as a plasmon. The lowest zero that is sharp, or has little loss, is the plasmon at 11.65 eV.", "Up to 8 eV, the mean ε₂ of the transitions between bands has a local peak of 19 at 2.2 eV. For light polarised in the direction in which the crystal conducts best, the ε₂ of the transitions between bands is already over 1 at 0.3 eV, the lowest energy that is looked at, so no onset is given. A clear window, in which it stays under 1 just above the plasmon, is looked for only where the plasmon lies under 5 eV.", "At 633 nm, by axis, ε is 1.5 + 9.0i along b, 4.1 + 23i nearly perpendicular to the ab plane and 11 + 25i at 5° from a. Depending on the polarisation, the reflectance runs from 37 to 56%, a contrast of 18 points by the unrounded values.", "The absorption of a small sphere of it in water has no strong, clear peak between 0.5 and 5 eV, but rises to 71 μm² per μm³ by 5 eV. The sphere's plasmon needs ε₁ near −3.5 and a small ε₂.", "From 1.07 eV to 1.24 eV the crystal is hyperbolic: ε₁ is negative for one polarisation and positive for another, and in both larger in size than ε₂. The loss matters least at 1.20 eV, where ε is −7.6 + 6.4i along b and 15 + 13i at 26° from a. Its lower end is set by the positive ε₁, and just beyond it ε is 13 + 13i at 17° from a. Its upper end is set by the negative ε₁, and just beyond it ε is −5.9 + 6.2i along b."]}, "run_times": {"this_property": ["r²SCAN single point with independent-particle optics (7 atoms, 384 k-points, 117 bands, k·p interpolation between the k-points): 2.3 min on 4 vCPUs (AMD EPYC)."]}}